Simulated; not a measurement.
{"material": "amorphous Ge₃₂As₂₀Se₂₈Te₂₀", "nominal_atomic_percent": {"As": 20.0, "Ge": 32.0, "Se": 28.0, "Te": 20.0}, "how_its_cells_were_made": "A learned potential (a NEP) cooled 6 melts of about 100 atoms (starting temperature 1200 K) at 0.7 K/ps, under 0.3 GPa, and another, PET-MAD, annealed them. VASP, in r²SCAN+rVV10 without spin, then relaxed each glass's atoms and volume at 0 K. The melts were cooled under a load, which was chosen to bring six trial glasses near their measured densities. So fast a quench leaves more disorder than a real glass has, and the composition may really crystallise or unmix.", "cell": "Number 4 of 6. One cell's values scatter about the glass's.", "atoms_in_the_cell": {"As": 20, "Ge": 32, "Se": 28, "Te": 20}, "structure": {"method": "A learned potential's quench, last relaxed in r²SCAN+rVV10 by our DFT code.", "cubic_cell_side_angstrom": 14.284, "positions_angstrom": {"As": [[14.22, 0.98, 4.84], [3.32, 1.59, 12.57], [2.38, 11.93, 8.97], [0.36, 7.94, 1.25], [3.66, 9.38, 6.81], [2.74, 4.63, 9.07], [10.97, 1.28, 6.14], [11.59, 13.08, 1.89], [4.64, 11.15, 8.2], [0.53, 3.68, 9.66], [11.74, 2.35, 8.29], [3.01, 5.76, 11.28], [2.22, 6.37, 0.77], [10.71, 9.85, 4.28], [5.93, 0.82, 9.5], [2.55, 0.13, 10.68], [8.49, 3.49, 7.99], [3.37, 8.04, 8.89], [7.01, 1.64, 7.36], [12.7, 13.77, 6.18]], "Ge": [[9.47, 12.99, 13.11], [5.81, 8.42, 6.06], [6.69, 11.07, 13.52], [9.39, 10.74, 8.2], [0.38, 13.55, 11.47], [7.29, 12.93, 9.97], [3.41, 7.3, 2.78], [8.96, 2.37, 10.2], [12.73, 6.57, 0.22], [1.26, 1.42, 9.01], [10.64, 5.55, 11.19], [12.56, 7.16, 6.94], [11.81, 3.74, 2.81], [9.02, 0.2, 7.33], [8.44, 0.59, 2.51], [5.05, 7.82, 13.0], [1.58, 0.78, 14.17], [11.37, 7.52, 3.63], [0.98, 4.29, 1.47], [2.57, 13.48, 6.0], [5.84, 7.73, 2.39], [4.45, 11.46, 2.65], [5.07, 2.05, 0.97], [13.36, 0.46, 8.36], [13.76, 7.13, 3.43], [5.67, 5.89, 5.93], [0.8, 11.54, 12.83], [6.94, 3.82, 2.68], [8.01, 6.95, 9.58], [8.99, 8.61, 12.96], [1.82, 9.72, 9.89], [12.47, 9.2, 11.48]], "Se": [[12.91, 13.04, 9.98], [8.28, 12.35, 6.58], [1.63, 6.57, 8.19], [4.72, 10.48, 0.37], [8.57, 2.56, 3.88], [10.26, 9.61, 10.88], [1.5, 13.62, 3.91], [12.75, 6.73, 12.05], [13.75, 9.37, 9.48], [14.14, 4.66, 3.66], [13.02, 10.45, 13.42], [4.69, 3.36, 3.05], [6.91, 13.28, 12.54], [13.75, 0.8, 13.07], [6.78, 4.88, 8.85], [6.81, 7.16, 0.34], [2.4, 9.9, 12.19], [1.09, 11.88, 6.97], [8.68, 6.06, 12.3], [9.53, 14.24, 9.76], [10.98, 5.98, 5.37], [6.81, 9.4, 11.75], [6.86, 2.16, 11.26], [7.11, 3.44, 0.4], [0.13, 8.1, 5.42], [5.31, 5.65, 11.74], [10.35, 6.14, 8.96], [1.9, 2.12, 1.88]], "Te": [[10.36, 6.84, 1.29], [11.04, 3.04, 11.71], [6.04, 14.03, 2.33], [2.38, 9.67, 3.06], [5.07, 12.76, 6.18], [3.15, 5.99, 4.94], [2.69, 1.67, 6.86], [9.82, 0.96, 0.33], [1.63, 12.58, 0.79], [13.6, 3.86, 7.23], [12.95, 3.93, 0.19], [8.81, 11.1, 0.7], [8.23, 8.55, 7.05], [12.79, 10.92, 3.09], [7.43, 6.17, 3.82], [12.91, 1.08, 2.53], [6.43, 9.89, 3.8], [9.86, 13.1, 3.81], [11.65, 9.95, 6.74], [1.87, 3.75, 12.57]]}}, "density": {"method": "The volume that VASP's r²SCAN+rVV10 gave after the learned potential's quench.", "known_error": "It was about 4% under the measured density in 32 chalcogenide glasses and films.", "g_per_cm3": 4.89}, "thermal_conductivity": {"method": "Calculated by the harmonic theory of Allen and Feldman, in r²SCAN+rVV10 without spin, by our plane-wave PAW DFT code. That relaxed the cell's atoms again at its volume, to 0.003 eV/Å, and found its force constants by perturbation theory, at 300 eV and Γ. They were interpolated to 4×4×4 wavevectors, with the long-ranged forces of the Born charges. A mode's diffusivity sums its couplings to the others by the heat flux, and we gave that sum's delta function a Gaussian's standard deviation of 0.39 meV, which is four spacings of the lower half of the modes. The modes have Bose–Einstein statistics, and the structure is frozen at every temperature. Anharmonicity, the long free paths of sound waves, any electrons' heat and a film's interfaces are left out.", "known_error": "It usually reads low, and it failed its check on changes. For about 35 chalcogenide glasses and films at room temperature, it gave a median of about 0.75 of the measured value, and 0.6 to 1.15 for eight in ten. Most bulk selenides read about 0.7, as did Ge₂Sb₂Te₅, the best-measured film, while one laboratory's films and two Te-rich glasses mostly read high. It followed the changes among bulk Ge–Ga–Se glasses, but among like tellurides it did worse than assuming none. Other temperatures are unchecked, and many such glasses soften or crystallise below 600 K.", "at_300_k_w_per_m_k": 0.152, "along_x_y_and_z_at_300_k_w_per_m_k": [0.128, 0.178, 0.149], "by_temperature_w_per_m_k": {"100 K": 0.139, "150 K": 0.146, "200 K": 0.149, "250 K": 0.151, "300 K": 0.152, "400 K": 0.153, "500 K": 0.153, "600 K": 0.153}}, "dielectric_response": {"method": "Perturbation theory in r²SCAN+rVV10 by our DFT code, on one shifted k-point, with the ions' part from the harmonic modes at Γ. One soft mode can dominate that part in a cell.", "known_error": "These weren't checked against measurements, and defect levels in a quenched cell's gap can inflate them. In 99 chalcogenide cells the electronic constant was a median 6% above that of a method in VASP, and the static one 9%. In this cell, the program warned that the k-points may be too few for this response.", "electronic_dielectric_constant": 11.8, "static_dielectric_constant": 18.5, "mean_born_charges_e": {"As": 0.37, "Ge": 2.11, "Se": -1.78, "Te": -1.25}}, "run_times": ["r²SCAN+rVV10 relaxation, perturbation theory with a field and Allen–Feldman sums in our DFT code (100 atoms): 1,003 s on 16 vCPUs (AMD EPYC)."]}